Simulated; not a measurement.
{"material": "amorphous SiO₂/largely crystalline HfO₂ with an oxide layer of 75% B and 25% In", "family": "dipole layers between amorphous silica and largely crystalline hafnia", "design": {"dopant": "B", "codopant": "In", "share": 25}, "added_cations_1e14_per_cm2": {"B": 5.44, "In": 1.81}, "method": "Learned potentials made this structure. NEP89 quenched the two films, and PET-MAD relaxed them, and then, with every mass set to 25 u, melted the middle of the stack at 5000 K, held it at 3200 K for 4.5 ps, cooled it to 1400 K in 9 ps and then to 100 K, and relaxed it. r²SCAN at 500 eV (PAW, Γ point, dipole correction) then relaxed it for up to 12 steps, towards 0.12 eV/Å. Atoms tagged 0 stayed where the potentials put them, and those tagged 2 moved as one body. The undoped stacks' and crystalline oxides' values were calculated beforehand in the DFT code, with the same PAW files. A threshold shift is the vacuum step of a blank, which is the same stack with a layer of HfO₂, less this stack's.", "check_against_measurements": "This method missed its check: for six elements, differences between mean shifts were 0.32 V off, where 0.25 was allowed and predicting no change gives 0.44. That supports a large change's direction, and not its size. The other quantities are unchecked. No measured shift was compared for B. No measured shift was compared for In.", "limits": "There is no silicon channel, gate metal or fixed charge, and the layer was put at the interface by hand. The potentials have no explicit long-range electrostatics. PET-MAD's energies favour large dipoles more than r²SCAN's do, so it probably exaggerates differences between layers. The slab's free faces can set its gap. The melt's height is fixed by an assumed volume for each oxide, which the added thickness mostly repeats.", "note": "This is one small glass. Its step scatters from glass to glass by 0.6 to 1.2 V, depending on the layer, so only the mean of many is a prediction. A state's shares are as the DFT code divides it among the atoms, and another division would give other shares.", "zero_of_the_shifts": "The blank only adds HfO₂ to HfO₂, which should shift nothing, yet its vacuum step lies 0.26 ± 0.05 V from that of the stack with no layer, for an unknown cause. So the zero of these shifts is unsure by about that much, and those from the blank were mostly more negative than the measured ones. This layer's mean shift is negative from the blank and positive from the stack with no layer, so the calculation doesn't show which way it moves a threshold.", "threshold_shift_of_all_cells_V": {"mean": -0.153, "standard_error": 0.076, "cells": 126, "mean_from_the_stack_with_no_layer": 0.111}, "r2SCAN": {"vacuum_step_hafnia_less_silica_eV": -1.782, "slab_gap_eV": 3.915, "highest_filled_state_shares": {"O": 0.94, "Si": 0.01, "Hf": 0.03, "B": 0.01, "In": 0.0}, "lowest_empty_state_shares": {"O": 0.51, "Si": 0.0, "Hf": 0.15, "B": 0.04, "In": 0.3}, "threshold_shift_V": -0.048, "largest_force_left_eV_per_angstrom": 0.072, "dopants": {"B": {"effective_coordination_number": 2.96, "oxygen_bond_angstrom": 1.371, "share_of_its_oxygens_on_Si": 0.24, "share_of_its_oxygens_on_Hf": 0.65}, "In": {"effective_coordination_number": 3.93, "oxygen_bond_angstrom": 2.055, "share_of_its_oxygens_on_Si": 0.12, "share_of_its_oxygens_on_Hf": 0.75}}, "Si_O_Si_bridges": 45, "oxygens_on_one_Si": 6, "O_O_bonds": 0}, "structure_from_the_learned_potentials": {"cell_angstrom": [10.5, 10.5, 29.0], "elements": "O O Si O O Si O O O O Si Si O Si O O Si Si Si O Si O O O Si Si O O O O Si Si O O O O Si O O O O O Si O Si Si O Si O O O O Si O O O O O O O O Si O Si Si Si O O Si O O O O O Hf O O O O O O Hf Hf Hf Hf O Hf Hf O O O O O O O Hf O Hf O O O O O O Hf O Hf Hf O O Hf O Hf O O O O O Hf Hf Hf O O Hf O O O Hf O O O Hf Hf O O Hf O O O O Hf Hf O O O O B O O O B O O B B B In In O O O B O O", "tags": "10011100110111100111001010010100011010000001010000110001011001111111010121122121211112211111222221211221122211222122111111112222111221221211222211111111111111111111", "positions_angstrom": [[10.167, 5.12, 11.21], [4.109, 6.675, 7.52], [1.584, 4.051, 8.044], [8.9, 9.256, 12.32], [7.419, 5.32, 11.06], [1.153, 4.419, 11.12], [2.352, 7.379, 5.767], [8.678, 5.124, 7.661], [3.539, 2.038, 10.226], [8.746, 3.466, 9.748], [1.629, 8.667, 6.488], [8.726, 4.337, 11.127], [1.017, 9.003, 12.753], [1.532, 9.039, 9.597], [6.216, 9.323, 12.117], [1.655, 8.47, 8.114], [7.398, 9.168, 8.577], [2.516, 8.6, 12.283], [7.63, 9.973, 11.607], [2.261, 5.188, 12.002], [3.836, 0.393, 6.345], [2.869, 3.189, 7.576], [4.183, 5.238, 13.918], [0.127, 3.354, 7.879], [3.618, 5.881, 12.552], [7.943, 5.652, 6.297], [7.91, 9.407, 5.477], [0.058, 9.012, 10.264], [6.96, 10.434, 7.656], [2.472, 8.262, 10.687], [5.672, 6.67, 7.94], [6.789, 10.482, 6.036], [5.194, 10.15, 5.795], [1.995, 0.088, 9.551], [3.525, 9.879, 12.598], [5.534, 3.272, 6.702], [10.369, 9.615, 11.766], [0.074, 8.82, 6.0], [6.182, 8.06, 8.636], [6.534, 6.389, 6.609], [7.602, 4.289, 5.424], [2.514, 9.981, 6.094], [3.943, 3.288, 6.346], [4.516, 10.048, 10.165], [9.007, 8.393, 6.202], [4.898, 10.167, 11.73], [3.984, 0.674, 7.951], [2.973, 6.073, 6.514], [8.116, 2.613, 7.327], [3.692, 1.853, 5.592], [0.051, 0.722, 11.656], [1.727, 4.409, 9.617], [9.042, 3.619, 8.175], [3.614, 4.779, 5.692], [7.008, 1.477, 5.391], [4.78, 6.01, 11.395], [8.846, 6.849, 5.65], [3.161, 7.364, 13.043], [3.482, 2.71, 12.829], [8.65, 8.45, 7.801], [5.913, 5.393, 8.908], [3.512, 0.629, 9.458], [7.682, 1.062, 11.822], [7.805, 2.115, 13.068], [4.399, 2.495, 11.54], [5.875, 5.113, 10.557], [5.031, 1.232, 14.894], [5.419, 3.606, 10.951], [7.038, 2.917, 6.161], [7.761, 9.681, 10.029], [1.665, 5.462, 7.266], [5.243, 1.194, 11.986], [0.51, 6.042, 23.602], [6.072, 2.894, 16.195], [2.889, 4.269, 19.398], [8.15, 7.783, 21.594], [5.43, 0.788, 21.789], [1.684, 6.173, 18.92], [8.194, 2.531, 23.548], [1.534, 9.419, 19.539], [0.504, 2.542, 23.607], [5.412, 9.542, 18.408], [2.74, 7.796, 19.514], [0.183, 2.459, 18.339], [5.225, 6.26, 17.962], [0.503, 9.544, 23.609], [6.902, 4.282, 23.175], [8.06, 7.737, 19.38], [6.58, 7.911, 17.89], [0.123, 9.939, 15.976], [6.887, 2.726, 19.281], [10.213, 2.884, 16.228], [8.15, 4.28, 21.59], [8.194, 9.528, 23.554], [5.429, 4.287, 21.785], [1.652, 7.793, 23.18], [0.18, 0.79, 21.791], [2.726, 0.819, 19.467], [2.9, 7.799, 21.593], [1.55, 8.445, 16.894], [6.822, 9.504, 19.835], [8.15, 0.779, 21.595], [5.429, 7.79, 21.787], [9.354, 2.538, 19.952], [5.374, 2.359, 17.98], [0.177, 7.792, 21.793], [4.314, 2.538, 22.074], [6.9, 7.783, 23.178], [8.518, 1.262, 14.206], [1.338, 0.854, 17.958], [1.65, 0.792, 23.183], [8.199, 6.027, 23.548], [9.565, 2.537, 22.077], [4.096, 0.725, 17.977], [5.753, 2.536, 23.602], [2.946, 9.544, 23.553], [4.45, 4.274, 18.084], [6.591, 0.622, 17.907], [8.174, 4.357, 19.524], [0.033, 9.669, 18.173], [3.155, 1.385, 14.368], [9.386, 4.215, 17.87], [9.229, 6.067, 20.013], [7.918, 0.787, 19.455], [2.901, 4.29, 21.589], [2.951, 6.042, 23.544], [2.948, 2.545, 23.551], [9.567, 6.036, 22.076], [9.301, 9.559, 19.88], [2.716, 2.741, 15.719], [4.083, 2.498, 19.886], [9.563, 9.539, 22.08], [6.899, 0.782, 23.18], [4.063, 9.585, 19.982], [5.757, 6.036, 23.599], [4.318, 6.039, 22.071], [10.195, 5.293, 15.886], [0.179, 4.287, 21.791], [4.058, 6.072, 19.914], [5.0, 6.005, 16.009], [1.655, 4.29, 23.178], [4.313, 9.54, 22.078], [5.752, 9.535, 23.606], [2.9, 0.796, 21.596], [9.332, 0.848, 18.009], [9.536, 7.86, 17.961], [4.025, 5.47, 15.259], [0.913, 2.893, 11.578], [2.796, 5.141, 15.9], [6.864, 5.775, 19.084], [2.433, 3.891, 16.364], [1.143, 1.585, 13.562], [2.409, 10.147, 15.278], [0.707, 1.756, 12.257], [5.908, 2.288, 14.984], [9.861, 4.177, 16.54], [10.259, 1.203, 15.06], [0.546, 6.562, 17.216], [6.522, 2.754, 13.831], [1.77, 3.844, 17.596], [8.618, 3.369, 12.418], [1.462, 9.491, 15.949], [1.586, 2.637, 19.782], [4.048, 7.927, 18.012]]}, "structure_after_r2SCAN": {"cell_angstrom": [10.5, 10.5, 29.0], "elements": "O O Si O O Si O O O O Si Si O Si O O Si Si Si O Si O O O Si Si O O O O Si Si O O O O Si O O O O O Si O Si Si O Si O O O O Si O O O O O O O O Si O Si Si Si O O Si O O O O O Hf O O O O O O Hf Hf Hf Hf O Hf Hf O O O O O O O Hf O Hf O O O O O O Hf O Hf Hf O O Hf O Hf O O O O O Hf Hf Hf O O Hf O O O Hf O O O Hf Hf O O Hf O O O O Hf Hf O O O O B O O O B O O B B B In In O O O B O O", "tags": "10011100110111100111001010010100011010000001010000110001011001111111010121122121211112211111222221211221122211222122111111112222111221221211222211111111111111111111", "positions_angstrom": [[10.264, 5.118, 11.212], [4.109, 6.675, 7.52], [1.584, 4.051, 8.044], [8.968, 9.244, 12.33], [7.503, 5.344, 11.051], [1.245, 4.406, 11.126], [2.352, 7.379, 5.767], [8.678, 5.124, 7.661], [3.642, 2.029, 10.206], [8.774, 3.479, 9.75], [1.629, 8.667, 6.488], [8.813, 4.363, 11.116], [1.1, 8.949, 12.766], [1.572, 9.024, 9.606], [6.29, 9.309, 12.12], [1.655, 8.47, 8.114], [7.398, 9.168, 8.577], [2.59, 8.556, 12.258], [7.702, 9.96, 11.61], [2.372, 5.141, 12.026], [3.836, 0.393, 6.345], [2.869, 3.189, 7.576], [4.454, 5.309, 13.88], [0.127, 3.354, 7.879], [3.733, 5.861, 12.539], [7.943, 5.652, 6.297], [7.91, 9.407, 5.477], [0.11, 9.031, 10.296], [6.96, 10.434, 7.656], [2.514, 8.204, 10.665], [5.672, 6.67, 7.94], [6.789, 10.482, 6.036], [5.194, 10.15, 5.795], [2.063, 0.065, 9.607], [3.596, 9.828, 12.536], [5.534, 3.272, 6.702], [10.45, 9.606, 11.812], [0.074, 8.82, 6.0], [6.182, 8.06, 8.636], [6.534, 6.389, 6.609], [7.602, 4.289, 5.424], [2.514, 9.981, 6.094], [3.943, 3.288, 6.346], [4.608, 10.036, 10.137], [9.007, 8.393, 6.202], [4.971, 10.139, 11.707], [3.984, 0.674, 7.951], [2.973, 6.073, 6.514], [8.116, 2.613, 7.327], [3.692, 1.853, 5.592], [0.154, 0.709, 11.774], [1.78, 4.41, 9.612], [9.042, 3.619, 8.175], [3.614, 4.779, 5.692], [7.008, 1.477, 5.391], [4.85, 5.99, 11.351], [8.846, 6.849, 5.65], [3.236, 7.329, 13.031], [3.629, 2.795, 12.767], [8.65, 8.45, 7.801], [5.913, 5.393, 8.908], [3.573, 0.608, 9.467], [7.783, 1.045, 11.859], [7.922, 2.149, 13.05], [4.534, 2.49, 11.488], [5.963, 5.107, 10.538], [5.187, 1.369, 14.885], [5.574, 3.577, 10.905], [7.038, 2.917, 6.161], [7.796, 9.688, 10.025], [1.665, 5.462, 7.266], [5.314, 1.166, 11.984], [0.944, 6.335, 23.53], [6.254, 3.096, 16.089], [3.3, 4.565, 19.338], [8.584, 8.077, 21.521], [5.864, 1.081, 21.716], [2.102, 6.445, 18.881], [8.629, 2.825, 23.476], [1.966, 9.689, 19.492], [0.939, 2.836, 23.535], [5.84, 9.819, 18.32], [3.181, 8.074, 19.435], [0.606, 2.728, 18.27], [5.639, 6.538, 17.84], [0.937, 9.838, 23.537], [7.336, 4.576, 23.103], [8.453, 7.998, 19.307], [6.992, 8.185, 17.81], [0.427, 10.116, 15.965], [7.322, 3.021, 19.196], [10.585, 3.138, 16.146], [8.584, 4.574, 21.518], [8.629, 9.822, 23.482], [5.864, 4.581, 21.713], [2.086, 8.087, 23.108], [0.614, 1.083, 21.719], [3.139, 1.086, 19.405], [3.334, 8.092, 21.521], [1.908, 8.67, 16.887], [7.25, 9.788, 19.745], [8.584, 1.073, 21.523], [5.864, 8.084, 21.715], [9.784, 2.817, 19.878], [5.758, 2.634, 17.945], [0.612, 8.086, 21.721], [4.748, 2.832, 22.002], [7.335, 8.077, 23.106], [8.616, 1.381, 14.266], [1.738, 1.109, 17.906], [2.084, 1.086, 23.111], [8.634, 6.321, 23.476], [10.0, 2.83, 22.005], [4.494, 1.004, 17.92], [6.188, 2.829, 23.53], [3.38, 9.838, 23.481], [4.85, 4.561, 18.036], [6.996, 0.921, 17.847], [8.6, 4.642, 19.449], [0.442, 9.926, 18.146], [3.318, 1.587, 14.364], [9.815, 4.5, 17.803], [9.649, 6.35, 19.943], [8.336, 1.084, 19.376], [3.335, 4.584, 21.517], [3.385, 6.336, 23.471], [3.382, 2.839, 23.479], [10.002, 6.33, 22.004], [9.725, 9.865, 19.823], [2.991, 3.014, 15.657], [4.509, 2.779, 19.821], [9.998, 9.833, 22.008], [7.333, 1.076, 23.108], [4.504, 9.852, 19.906], [6.191, 6.33, 23.527], [4.752, 6.333, 21.999], [10.622, 5.552, 15.812], [0.614, 4.581, 21.719], [4.493, 6.373, 19.838], [5.408, 6.224, 15.892], [2.089, 4.584, 23.106], [4.747, 9.833, 22.006], [6.186, 9.829, 23.534], [3.335, 1.09, 21.524], [9.731, 1.119, 17.908], [9.918, 8.127, 17.921], [4.397, 5.662, 15.2], [1.014, 2.87, 11.553], [3.192, 5.411, 15.91], [7.292, 6.043, 18.966], [2.779, 4.164, 16.317], [1.27, 1.694, 13.615], [2.701, 10.305, 15.209], [0.821, 1.774, 12.305], [6.052, 2.432, 14.913], [10.273, 4.439, 16.46], [10.358, 1.369, 15.123], [0.911, 6.796, 17.197], [6.628, 2.846, 13.728], [2.135, 4.127, 17.558], [8.751, 3.378, 12.391], [1.768, 9.676, 15.904], [2.012, 2.906, 19.716], [4.466, 8.199, 17.911]]}, "run_times": ["melt and quench of 2 cells with the learned potential PET-MAD, 64 runs (164 atoms): 2,029 to 5,369 s each on 4 vCPUs (AMD EPYC, Intel Xeon).", "r²SCAN relaxation, 127 runs (164 atoms): 110 to 740 s each on 16 vCPUs (AMD EPYC, Intel Xeon).", "HSE06 single point, 4 runs (164 atoms): 589 to 679 s each on 16 vCPUs (AMD EPYC)."]}